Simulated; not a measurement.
{"formula": "Co2SnTa4Se12", "space_group": "C2/m", "property": "Bader charges", "method": {"name": "r²SCAN+rVV10, with Bader's analysis of the density", "program": "our DFT code", "known_error": "In our tests on over 100 crystals, our DFT code's and VASP's mean charges of an element differed by 0.01 e in the median, and by about 0.3 e at most, in perchlorates, where our DFT code's match a calculation with all the electrons."}, "notes": ["Sites are numbered by element in the order of the structure's list, and are given only where an element's atoms differ by 0.05 e or more.", "A Bader charge is not an oxidation state: in a salt it's usually smaller, and in an alloy it also counts how the atoms share the space.", "Our own script averages the atoms' charges, and gives any maximum of the density on a bond between two like atoms of a non-metal or metalloid to those atoms.", "Electrons between the atoms, as in an electride, count as an atom's unless the density has a maximum there.", "The values leave out spin–orbit coupling."], "caution": "The crystal's structure or ground state is in some doubt; see the notes after the results.", "structure": {"cell": {"a": 13.168, "b": 3.383, "c": 19.933, "beta": 106.99}, "sites": [["Co", "4i", 0.2386, 0, 0.292], ["Sn", "2a", 0, 0, 0], ["Ta", "4i", 0.2525, 0, 0.5903], ["Ta", "4i", 0.3596, 0, 0.8328], ["Se", "4i", 0.0163, 0, 0.8632], ["Se", "4i", 0.1325, 0, 0.4545], ["Se", "4i", 0.1738, 0, 0.7529], ["Se", "4i", 0.2106, 0, 0.0917], ["Se", "4i", 0.3827, 0, 0.3959], ["Se", "4i", 0.391, 0, 0.7081]], "relaxed_in": "r²SCAN+rVV10", "starting_structure": "a calculated one from the Open Quantum Materials Database"}, "values": {"mean_charges_e": {"Co": 0.23, "Sn": 0.73, "Ta": 1.74, "Se": -0.68}, "charges_of_unlike_sites_e": {"Se1": -0.77, "Se2": -0.82, "Se3": -0.45, "Se4": -0.75, "Se5": -0.63, "Se6": -0.65}, "mean_basin_volumes_Å3": {"Co": 11.1, "Sn": 25.9, "Ta": 13.1, "Se": 27.0}}, "ground_state": {"method": "r²SCAN+rVV10", "program": "our DFT code", "energy_above_hull_meV_per_atom": 25, "magnetic_order": "none"}, "notes_on_the_results": {"notes": ["The remaining notes are on the crystal's structure and ground state.", "The ground state's bands, in r²SCAN+rVV10, touch or overlap only slightly, and that functional can close a real gap."]}, "run_times": {"this_property": ["Our DFT code, r²SCAN+rVV10 single point with Bader charges (19 atoms, 216 k-points): 53 s on 16 vCPUs (Intel Xeon)."]}}